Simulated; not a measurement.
{"material": "amorphous SiO₂/largely crystalline HfO₂ with an oxide layer of 75% Sn and 25% Nb", "family": "dipole layers between amorphous silica and largely crystalline hafnia", "design": {"dopant": "Sn", "codopant": "Nb", "share": 25}, "added_cations_1e14_per_cm2": {"Nb": 1.81, "Sn": 5.44}, "method": "Learned potentials made this structure. NEP89 quenched the two films, and PET-MAD relaxed them, and then, with every mass set to 25 u, melted the middle of the stack at 5000 K, held it at 3200 K for 4.5 ps, cooled it to 1400 K in 9 ps and then to 100 K, and relaxed it. r²SCAN at 500 eV (PAW, Γ point, dipole correction) then relaxed it for up to 12 steps, towards 0.12 eV/Å. Atoms tagged 0 stayed where the potentials put them, and those tagged 2 moved as one body. The undoped stacks' and crystalline oxides' values were calculated beforehand in the DFT code, with the same PAW files. A threshold shift is the vacuum step of a blank, which is the same stack with a layer of HfO₂, less this stack's.", "check_against_measurements": "This method missed its check: for six elements, differences between mean shifts were 0.32 V off, where 0.25 was allowed and predicting no change gives 0.44. That supports a large change's direction, and not its size. The other quantities are unchecked. No measured shift was compared for Nb. No measured shift was compared for Sn.", "limits": "There is no silicon channel, gate metal or fixed charge, and the layer was put at the interface by hand. The potentials have no explicit long-range electrostatics. PET-MAD's energies favour large dipoles more than r²SCAN's do, so it probably exaggerates differences between layers. The slab's free faces can set its gap. The melt's height is fixed by an assumed volume for each oxide, which the added thickness mostly repeats.", "note": "This is one small glass. Its step scatters from glass to glass by 0.6 to 1.2 V, depending on the layer, so only the mean of many is a prediction. A state's shares are as the DFT code divides it among the atoms, and another division would give other shares.", "zero_of_the_shifts": "The blank only adds HfO₂ to HfO₂, which should shift nothing, yet its vacuum step lies 0.26 ± 0.05 V from that of the stack with no layer, for an unknown cause. So the zero of these shifts is unsure by about that much, and those from the blank were mostly more negative than the measured ones. This layer's mean shift is negative from the blank and positive from the stack with no layer, so the calculation doesn't show which way it moves a threshold.", "threshold_shift_of_all_cells_V": {"mean": -0.129, "standard_error": 0.076, "cells": 112, "mean_from_the_stack_with_no_layer": 0.129}, "r2SCAN": {"vacuum_step_hafnia_less_silica_eV": -1.146, "slab_gap_eV": 2.406, "highest_filled_state_shares": {"O": 0.95, "Si": 0.0, "Hf": 0.05, "Sn": 0.0, "Nb": 0.0}, "lowest_empty_state_shares": {"O": 0.55, "Si": 0.02, "Hf": 0.04, "Sn": 0.39, "Nb": 0.0}, "threshold_shift_V": -0.544, "largest_force_left_eV_per_angstrom": 0.05, "dopants": {"Nb": {"effective_coordination_number": 4.47, "oxygen_bond_angstrom": 1.905, "share_of_its_oxygens_on_Si": 0.12, "share_of_its_oxygens_on_Hf": 0.62}, "Sn": {"effective_coordination_number": 4.97, "oxygen_bond_angstrom": 2.032, "share_of_its_oxygens_on_Si": 0.24, "share_of_its_oxygens_on_Hf": 0.72}}, "Si_O_Si_bridges": 43, "oxygens_on_one_Si": 10, "O_O_bonds": 0}, "structure_from_the_learned_potentials": {"cell_angstrom": [10.5, 10.5, 29.0], "elements": "O O O O O O O O O Si O O Si Si O Si Si Si O O O O O O O Si O O O O O Si O O O O O O O O O O Si Si Si O Si O O O Si O O O Si Si O O Si Si Si O Si O Si Si O O Si O Si Si O Hf O O O O O O O Hf Hf O O O Hf Hf O Hf O O O Hf Hf O Hf O O O Hf O O O O O O Hf O O O O Hf O O Hf O Hf Hf O O O O Hf O Hf O O O O O Hf O Hf Hf O Hf Hf O Hf O Hf O O O Sn O O Nb O O O O Sn O Nb O O O O O O Sn Sn O Sn O Sn O", "tags": "1001000100101011101011011101100011011110001100100000001011101111101100002221211212211121211222111111121212112122211111221221121112222212212221221111111111111111111111111", "positions_angstrom": [[2.136, 2.689, 9.958], [7.977, 2.748, 6.658], [0.426, 9.484, 7.24], [3.647, 9.183, 12.328], [2.584, 2.646, 5.53], [4.185, 0.449, 5.992], [9.515, 9.741, 5.054], [1.563, 5.755, 9.635], [2.039, 4.202, 7.557], [7.746, 1.691, 7.854], [9.578, 0.43, 11.998], [6.371, 1.012, 7.397], [2.89, 1.536, 9.131], [0.568, 9.525, 5.614], [5.637, 10.181, 13.907], [5.426, 5.523, 9.396], [1.395, 5.81, 11.253], [9.56, 9.828, 8.028], [3.108, 0.354, 10.288], [1.297, 8.131, 5.116], [8.528, 6.24, 9.872], [4.531, 1.753, 9.085], [8.597, 4.931, 5.416], [9.165, 8.278, 11.685], [7.561, 2.216, 9.376], [1.543, 2.918, 11.459], [0.085, 3.268, 6.028], [1.781, 0.623, 18.296], [5.74, 7.148, 9.536], [8.351, 9.051, 7.273], [9.152, 0.88, 7.858], [5.559, 10.349, 6.65], [5.931, 6.019, 16.602], [10.337, 5.956, 11.687], [2.138, 6.81, 7.292], [9.63, 0.535, 18.08], [9.704, 9.584, 9.599], [5.55, 9.791, 10.289], [5.354, 1.62, 11.545], [9.245, 4.48, 8.0], [2.243, 1.184, 7.683], [7.773, 6.522, 7.368], [8.929, 6.694, 11.384], [2.6, 8.549, 11.25], [9.147, 3.828, 6.492], [1.614, 5.299, 5.234], [4.737, 0.694, 10.394], [8.038, 7.598, 5.031], [1.598, 0.23, 5.281], [6.657, 4.666, 8.627], [1.607, 3.85, 6.038], [4.051, 5.562, 8.55], [10.165, 6.702, 6.396], [6.602, 9.758, 5.51], [9.471, 2.067, 12.338], [1.216, 6.734, 5.957], [1.941, 4.427, 11.88], [7.666, 6.155, 12.245], [4.962, 8.587, 9.328], [2.69, 1.112, 6.113], [6.683, 6.373, 13.519], [1.146, 9.297, 11.288], [10.04, 9.57, 11.186], [3.413, 8.324, 9.821], [4.719, 8.906, 13.497], [8.066, 5.465, 8.548], [5.446, 4.645, 10.785], [10.446, 2.761, 11.246], [8.619, 6.443, 5.995], [5.19, 9.317, 7.882], [2.451, 5.576, 8.305], [8.099, 9.102, 5.661], [5.55, 3.9, 22.152], [4.081, 7.4, 23.539], [2.785, 2.153, 23.914], [1.559, 3.883, 18.321], [5.227, 9.15, 23.965], [6.628, 3.877, 18.293], [2.346, 3.332, 15.195], [8.08, 3.901, 21.962], [9.17, 6.96, 17.763], [6.667, 5.65, 22.443], [1.416, 2.153, 22.439], [6.916, 2.184, 20.258], [9.402, 9.057, 19.877], [1.669, 5.652, 20.361], [1.418, 9.152, 22.437], [7.732, 7.584, 16.505], [10.478, 2.15, 23.966], [2.929, 0.35, 19.795], [4.267, 7.473, 18.18], [2.786, 9.155, 23.912], [2.784, 5.656, 23.913], [4.08, 0.4, 23.542], [8.246, 3.801, 19.801], [7.632, 6.964, 14.679], [0.461, 2.078, 18.606], [1.699, 2.22, 20.326], [7.997, 4.427, 15.703], [4.174, 5.706, 20.123], [5.67, 9.209, 18.705], [2.83, 7.402, 21.955], [6.963, 0.387, 18.393], [5.225, 5.649, 23.964], [10.093, 2.576, 13.814], [8.035, 5.653, 23.918], [9.474, 2.109, 20.069], [2.962, 4.008, 19.849], [0.3, 3.902, 22.153], [4.171, 9.205, 19.967], [0.301, 7.402, 22.152], [10.479, 9.152, 23.965], [9.331, 7.401, 23.545], [8.659, 9.251, 16.07], [0.386, 5.04, 16.201], [5.58, 5.686, 18.738], [3.354, 5.953, 15.357], [4.97, 0.245, 15.713], [4.079, 3.899, 23.543], [8.081, 0.402, 21.96], [6.917, 9.186, 20.341], [8.037, 2.153, 23.919], [8.082, 7.4, 21.96], [9.644, 3.471, 15.668], [4.537, 0.278, 17.8], [6.668, 2.152, 22.444], [1.726, 9.082, 20.296], [5.537, 2.293, 16.275], [6.838, 7.456, 18.502], [2.83, 0.402, 21.956], [5.552, 0.402, 22.152], [9.333, 0.4, 23.543], [0.302, 0.402, 22.148], [1.416, 5.653, 22.439], [2.745, 7.388, 19.784], [5.227, 2.15, 23.969], [6.668, 9.151, 22.442], [8.431, 0.294, 19.853], [5.554, 7.4, 22.151], [9.33, 3.901, 23.546], [8.036, 9.154, 23.917], [8.404, 7.403, 19.876], [2.828, 3.902, 21.958], [10.478, 5.652, 23.967], [2.276, 7.043, 11.79], [6.584, 3.001, 10.875], [0.497, 0.155, 14.862], [1.802, 6.581, 17.996], [9.605, 0.348, 16.178], [4.037, 4.439, 17.868], [8.438, 1.658, 15.736], [4.13, 2.221, 19.643], [9.463, 3.728, 18.046], [5.724, 2.03, 18.472], [5.52, 7.512, 13.248], [1.69, 1.695, 14.574], [6.937, 5.56, 20.279], [3.86, 8.809, 14.94], [7.982, 2.698, 12.228], [3.229, 0.822, 15.085], [5.919, 4.977, 13.923], [1.997, 1.919, 12.679], [2.4, 4.778, 16.596], [4.377, 7.365, 16.181], [9.462, 5.592, 19.94], [0.06, 5.566, 18.226], [0.46, 2.076, 16.42], [6.101, 4.16, 15.733], [5.904, 8.83, 16.52]]}, "structure_after_r2SCAN": {"cell_angstrom": [10.5, 10.5, 29.0], "elements": "O O O O O O O O O Si O O Si Si O Si Si Si O O O O O O O Si O O O O O Si O O O O O O O O O O Si Si Si O Si O O O Si O O O Si Si O O Si Si Si O Si O Si Si O O Si O Si Si O Hf O O O O O O O Hf Hf O O O Hf Hf O Hf O O O Hf Hf O Hf O O O Hf O O O O O O Hf O O O O Hf O O Hf O Hf Hf O O O O Hf O Hf O O O O O Hf O Hf Hf O Hf Hf O Hf O Hf O O O Sn O O Nb O O O O Sn O Nb O O O O O O Sn Sn O Sn O Sn O", "tags": "1001000100101011101011011101100011011110001100100000001011101111101100002221211212211121211222111111121212112122211111221221121112222212212221221111111111111111111111111", "positions_angstrom": [[2.158, 2.673, 9.909], [7.977, 2.748, 6.658], [0.426, 9.484, 7.24], [3.64, 9.046, 12.223], [2.584, 2.646, 5.53], [4.185, 0.449, 5.992], [9.515, 9.741, 5.054], [1.546, 5.693, 9.63], [2.039, 4.202, 7.557], [7.746, 1.691, 7.854], [9.555, 0.308, 11.93], [6.371, 1.012, 7.397], [2.912, 1.506, 9.119], [0.568, 9.525, 5.614], [5.689, 9.8, 13.762], [5.421, 5.503, 9.392], [1.378, 5.706, 11.245], [9.56, 9.828, 8.028], [3.09, 0.302, 10.252], [1.297, 8.131, 5.116], [8.608, 6.289, 9.795], [4.551, 1.714, 9.104], [8.597, 4.931, 5.416], [9.13, 8.179, 11.69], [7.546, 2.211, 9.378], [1.508, 2.82, 11.386], [0.085, 3.268, 6.028], [1.752, 0.168, 18.012], [5.745, 7.123, 9.538], [8.351, 9.051, 7.273], [9.152, 0.88, 7.858], [5.559, 10.349, 6.65], [5.887, 5.609, 16.339], [10.326, 5.871, 11.685], [2.138, 6.81, 7.292], [9.607, 0.116, 17.807], [9.669, 9.499, 9.577], [5.527, 9.734, 10.297], [5.327, 1.558, 11.567], [9.245, 4.48, 8.0], [2.243, 1.184, 7.683], [7.773, 6.522, 7.368], [8.93, 6.604, 11.341], [2.57, 8.424, 11.17], [9.147, 3.828, 6.492], [1.614, 5.299, 5.234], [4.715, 0.635, 10.405], [8.038, 7.598, 5.031], [1.598, 0.23, 5.281], [6.657, 4.666, 8.627], [1.607, 3.85, 6.038], [4.051, 5.562, 8.55], [10.165, 6.702, 6.396], [6.602, 9.758, 5.51], [9.456, 1.933, 12.222], [1.216, 6.734, 5.957], [1.876, 4.312, 11.884], [7.633, 5.929, 12.045], [4.954, 8.55, 9.305], [2.69, 1.112, 6.113], [6.603, 6.034, 13.293], [1.119, 9.163, 11.221], [10.013, 9.447, 11.152], [3.39, 8.253, 9.741], [4.698, 8.593, 13.34], [8.066, 5.465, 8.548], [5.402, 4.588, 10.755], [10.417, 2.648, 11.127], [8.619, 6.443, 5.995], [5.19, 9.317, 7.882], [2.451, 5.576, 8.305], [8.099, 9.102, 5.661], [5.533, 3.441, 21.868], [4.063, 6.942, 23.256], [2.767, 1.695, 23.631], [1.539, 3.455, 18.065], [5.21, 8.692, 23.681], [6.61, 3.45, 18.032], [2.367, 2.977, 15.024], [8.062, 3.443, 21.678], [9.155, 6.495, 17.544], [6.649, 5.192, 22.159], [1.398, 1.695, 22.156], [6.896, 1.729, 19.977], [9.386, 8.612, 19.592], [1.634, 5.211, 20.061], [1.4, 8.694, 22.154], [7.734, 7.18, 16.281], [10.461, 1.692, 23.682], [2.914, -0.094, 19.502], [4.249, 7.057, 17.929], [2.768, 8.696, 23.628], [2.766, 5.198, 23.63], [4.063, -0.058, 23.258], [8.231, 3.361, 19.542], [7.541, 6.618, 14.456], [0.452, 1.633, 18.345], [1.689, 1.759, 20.041], [7.953, 4.061, 15.468], [4.157, 5.253, 19.858], [5.646, 8.772, 18.46], [2.813, 6.944, 21.671], [6.934, -0.048, 18.101], [5.208, 5.191, 23.681], [10.137, 2.359, 13.676], [8.017, 5.194, 23.635], [9.45, 1.669, 19.803], [2.948, 3.56, 19.578], [0.283, 3.444, 21.869], [4.163, 8.759, 19.732], [0.284, 6.944, 21.868], [10.461, 8.693, 23.681], [9.314, 6.943, 23.261], [8.695, 8.82, 15.847], [0.369, 4.663, 15.994], [5.557, 5.256, 18.475], [3.321, 5.611, 15.108], [4.958, -0.109, 15.521], [4.062, 3.441, 23.259], [8.063, -0.057, 21.677], [6.914, 8.747, 20.056], [8.019, 1.695, 23.636], [8.064, 6.942, 21.677], [9.607, 3.115, 15.53], [4.486, -0.137, 17.606], [6.65, 1.694, 22.161], [1.711, 8.635, 19.995], [5.555, 1.89, 16.026], [6.819, 7.017, 18.246], [2.812, -0.056, 21.672], [5.535, -0.056, 21.869], [9.315, -0.058, 23.26], [0.284, -0.057, 21.865], [1.398, 5.195, 22.155], [2.741, 6.962, 19.516], [5.209, 1.692, 23.686], [6.651, 8.693, 22.158], [8.419, -0.151, 19.567], [5.537, 6.942, 21.868], [9.313, 3.443, 23.263], [8.018, 8.696, 23.634], [8.388, 6.957, 19.61], [2.81, 3.444, 21.675], [10.46, 5.194, 23.684], [2.286, 6.93, 11.757], [6.542, 2.95, 10.885], [0.501, -0.2, 14.581], [1.8, 6.163, 17.728], [9.607, -0.056, 15.893], [4.021, 4.027, 17.586], [8.433, 1.251, 15.466], [4.122, 1.812, 19.377], [9.441, 3.292, 17.787], [5.722, 1.605, 18.226], [5.408, 7.152, 13.059], [1.689, 1.371, 14.382], [6.922, 5.114, 20.002], [3.826, 8.479, 14.768], [7.975, 2.587, 12.183], [3.245, 0.485, 14.841], [5.914, 4.583, 13.64], [1.978, 1.734, 12.509], [2.383, 4.447, 16.366], [4.376, 6.986, 15.93], [9.445, 5.13, 19.714], [0.076, 5.135, 18.037], [0.459, 1.664, 16.176], [6.063, 3.77, 15.47], [5.906, 8.424, 16.295]]}, "run_times": ["melt and quench of 2 cells with the learned potential PET-MAD, 64 runs (169 atoms): 3,264 to 5,570 s each on 4 vCPUs (AMD EPYC, Intel Xeon).", "r²SCAN relaxation, 126 runs (169 atoms): 157 to 1,310 s each on 16 vCPUs (AMD EPYC, Intel Xeon).", "HSE06 single point, 3 runs (169 atoms): 434 to 859 s each on 16 vCPUs (AMD EPYC, Intel Xeon)."]}